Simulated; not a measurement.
{"property": "formation energy and charge levels of a defect in a 2D semiconductor or insulator", "host": "monolayer MoS₂ (2H) under 4% biaxial tension", "formula": "MoS2", "defect": "an adatom of Cl", "symbol": "Cl_ad", "series": ["Adatoms on monolayer MoS₂ under 4% biaxial tension, with what is put in changing", "Cl_ad in monolayer MoS₂, with the biaxial strain changing"], "method": "Plane-wave PAW DFT in our DFT code, on a free-standing monolayer that repeats only in its plane, with no symmetry and no vibrations. r²SCAN+rVV10 made 77 rough relaxations in a cell of 48 sites at one k-point, from different sites, remade bonds, random moves and net spins, and from the lowest neutral shapes among 120 relaxations in the learned potential PET-MAD and in another. r²SCAN+rVV10 relaxed the lowest few at each charge in the main cell of 108 sites at Γ, and HSE06, which has no dispersion here, relaxed the lowest few of those, and each charge's shape at the next. r²SCAN+rVV10 also tried HSE06's lowest. rev-vdW-DF2 relaxed only r²SCAN+rVV10's lowest, or failing that HSE06's. Each of these three functionals has its own lattice, which is strained and held. Forces were brought under 0.025 eV/Å. The charges from −2 to +2 were tried. The screened hybrid is a single point on HSE06's structure. It is r²SCAN with a share of exact exchange that follows the sheet's calculated screening, from 5% at short range to 100% at long range. Spin–orbit coupling is only in the values that name it, which are single points with any moment along the normal. Each listed charge's lowest state in the main cell was tested by our DFT code's search for lower electronic states. A charged cell is corrected to a lone defect by our own form of the dielectric-slab correction (after Komsa and others, Phys. Rev. X 4, 031044), with r²SCAN+rVV10's static polarisabilities and the far atoms' potentials.", "lab_check_and_known_error": "This kind missed its lab check for levels, sites and ionisation energies, and passed it for the type of doping. The levels were measured by tunnelling in Mo and W dichalcogenides on substrates, while these sheets are free, and are themselves uncertain by 0.1 to 0.35 eV. With spin–orbit shifts added, HSE06's one-electron levels missed 21 measured depths by 0.30 eV on average (14% of the gap, against a mark of 10%), mostly by being shallower, and ordered 87% of clearly different pairs rightly. Its charge transition levels missed 12 by 0.29 eV (15%), the screened hybrid's by 0.27 (14%), and both ordered only 55% rightly. HSE06 had the measured type of doping in 24 of 26 cases, and the site, shape or spin in 10 of 14, some of them measured on thicker crystals, and two hosts' ionisation energies missed by 3% on average. Before doubtful measurements were set aside those were 25 of 29, 10 of 15 and, for three hosts, 6%. No formation energy was checked against a measurement. In r²SCAN+rVV10, and mostly in Mo and W dichalcogenides, a cell about twice as large moved formation energies and levels by 0.02 eV on average (under 1% of the mean energy or gap), though a shallow carrier's can move by 0.2. In that functional VASP repeated 49 formation energies to 0.02 eV on average (0.7% of their mean size), and 99 levels to under 0.01 eV (0.3% of the gap). In 59 cases from across this kind, a search with three times the starts found an HSE06 state that was over 0.1 eV lower (4% of a typical gap) at 10 of 195 charges, by up to 0.85 eV, though at none in a Mo or W dichalcogenide.", "definitions": "A defect counts as named while its guests stay near their sites and no other atom leaves its own by most of a bond. Other defects of the same atoms, such as swaps, weren't searched in full. Charge transition levels are thermodynamic, between the lowest shapes and spins found at each charge, and include the weakly screened energy of charging a sheet in vacuum. Of the band gaps, only the screened hybrid's and G₀W₀'s have that energy too, so a level just beyond another method's edge (a negative depth) can be inside a free sheet's gap. The screened hybrid's depths can be a few tenths of an eV too large, as its gap is mostly wider than G₀W₀'s and lacks spin–orbit coupling. A substrate or a dielectric would narrow the gap, and make donors and acceptors shallower. A carrier spreads over the cell if its mean weight on the outer half of the atoms is over 60% of that on all. A charge that is only such a carrier isn't counted, and a method that doesn't hold a charge has no value for its levels. A defect that is positive at mid-gap acts as a donor, and one that is negative as an acceptor, while a neutral one may still be a deep trap. There two charges are given where a level lies within 0.1 eV, and a neutral defect's spread carrier counts as given up. The screening length is 2π times the in-plane polarisability. One-electron levels are Kohn–Sham eigenvalues above that method's valence band, aligned by the far atoms with no charge correction. They're among the ten bands on either side of the last filled one, less those that spread over the cell. Without spin or spin–orbit coupling each holds two electrons. HSE06's solid reservoirs have r²SCAN+rVV10's cells, which are scaled to its own minimum unless they hold layers, chains or molecules. In a limit that is rich in one of the host's elements, the monolayer sets the other's, and no further compound is considered. A method in which the monolayer is unstable against its elements has no such limits. Heights count from the bent sheet, and nearest atoms are in Å from the defect's middle, with z along the normal. Moments are Hirshfeld's. A small v is a vacancy.", "notes": ["At the charge +2, r²SCAN+rVV10 didn't hold a further hole at the defect.", "At the charge -2, r²SCAN+rVV10 didn't hold a further electron at the defect.", "In HSE06 the charge -1 is stable over less than 0.15 eV, which is within the method's error."], "host_values": {"lattice_constants_Å": {"HSE06": [3.276], "r²SCAN+rVV10": [3.299], "rev-vdW-DF2": [3.297]}, "bonds_in_HSE06_Å": {"Mo–S": [2.42]}, "band_gap_eV": {"HSE06": 1.29, "screened hybrid": 1.76, "r²SCAN+rVV10": 0.88, "rev-vdW-DF2": 0.9, "r²SCAN+rVV10 with spin–orbit coupling": 0.88}, "valence_band_from_the_vacuum_eV": {"HSE06": -6.16, "screened hybrid": -6.36, "r²SCAN+rVV10": -5.9, "rev-vdW-DF2": -5.94, "r²SCAN+rVV10 with spin–orbit coupling": -5.9}, "static_screening_length_in_r²SCAN+rVV10_Å": 46.4, "formation_energy_eV_per_formula_unit": {"HSE06": -2.77, "r²SCAN+rVV10": -2.63, "rev-vdW-DF2": -2.54}}, "formation_energy_when_neutral_eV": {"from Cl₂ gas": {"HSE06": 0.74, "r²SCAN+rVV10": 0.43, "rev-vdW-DF2": 0.4}}, "energy_released_as_the_free_neutral_atom_joins_the_sheet_eV": {"HSE06": 0.57, "r²SCAN+rVV10": 0.88, "rev-vdW-DF2": 1.02}, "charge_with_the_Fermi_level_at_mid_gap": {"HSE06": "0", "screened hybrid": "0", "r²SCAN+rVV10": "0", "rev-vdW-DF2": "0"}, "charges_stable_within_the_gap": {"HSE06": [1, 0, -1], "screened hybrid": [1, 0, -1]}, "charge_transition_levels": [{"transition": "(+1/0)", "from_the_vacuum_eV": {"HSE06": -5.71, "screened hybrid": -5.8, "r²SCAN+rVV10": -5.78, "rev-vdW-DF2": -5.87, "r²SCAN+rVV10 with spin–orbit coupling": -5.78}, "above_the_valence_band_eV": {"HSE06": 0.44, "screened hybrid": 0.56, "r²SCAN+rVV10": 0.12, "rev-vdW-DF2": 0.07, "r²SCAN+rVV10 with spin–orbit coupling": 0.12}, "below_the_conduction_band_eV": {"HSE06": 0.85, "screened hybrid": 1.19, "r²SCAN+rVV10": 0.76, "rev-vdW-DF2": 0.83, "r²SCAN+rVV10 with spin–orbit coupling": 0.75}}, {"transition": "(0/-1)", "from_the_vacuum_eV": {"HSE06": -4.93, "screened hybrid": -5.0, "r²SCAN+rVV10": -5.03, "rev-vdW-DF2": -5.16, "r²SCAN+rVV10 with spin–orbit coupling": -5.03}, "above_the_valence_band_eV": {"HSE06": 1.22, "screened hybrid": 1.36, "r²SCAN+rVV10": 0.87, "rev-vdW-DF2": 0.78, "r²SCAN+rVV10 with spin–orbit coupling": 0.87}, "below_the_conduction_band_eV": {"HSE06": 0.07, "screened hybrid": 0.39, "r²SCAN+rVV10": 0.01, "rev-vdW-DF2": 0.12, "r²SCAN+rVV10 with spin–orbit coupling": 0.01}}], "agreement_of_the_methods": "HSE06, r²SCAN+rVV10 and rev-vdW-DF2 agree on the sign of the formation energy from the elements, and span 0.34 eV, or 46% of the largest. HSE06, screened hybrid, r²SCAN+rVV10 and rev-vdW-DF2 agree on its charge at mid-gap. From the vacuum, the 4 functionals' (+1/0) levels span 0.16 eV, or 12% of HSE06's gap. From the vacuum, the 4 functionals' (0/-1) levels span 0.23 eV, or 18% of HSE06's gap.", "states": [{"charge": 1, "method": "HSE06", "net_spin_μB": 0, "structure": "One Cl lies 1.86 Å beyond the sheet's outer plane of atoms, in line with a site of S along the normal, with 1 S at 2.00 Å.", "Bader_charges_e": ["Cl -0.15"], "one_electron_levels_in_the_gap_eV": {"HSE06": [], "r²SCAN+rVV10 with spin–orbit coupling": []}, "charge_correction_eV": 0.74, "nearest_atoms": ["Cl 0.00 0.00 3.37", "S 0.00 0.00 1.37", "S -1.66 2.87 1.52", "S 1.66 2.87 1.52", "S -3.31 0.00 1.52", "S 1.65 -2.87 1.52", "S -1.65 -2.87 1.52", "S 3.31 0.00 1.52", "Mo -1.70 0.98 0.01", "Mo 1.71 0.98 0.01", "Mo 0.00 -1.97 0.01"]}, {"charge": 0, "method": "HSE06", "net_spin_μB": 1, "structure": "One Cl lies 2.40 Å beyond the sheet's outer plane of atoms, in line with a site of S along the normal, with 1 S at 2.44 Å.", "largest_moments_μB": ["Cl 0.53", "S 0.20"], "Bader_charges_e": ["Cl -0.31"], "one_electron_levels_in_the_gap_eV": {"HSE06": ["0.08: up, filled, 54% on Mo, 38% on S, 8% on Cl"], "r²SCAN+rVV10 with spin–orbit coupling": ["0.12: filled", "0.83: empty"]}, "nearest_atoms": ["Cl 0.00 0.00 3.91", "S -0.03 0.01 1.47", "S 3.25 0.01 1.51", "S 1.61 -2.83 1.51", "S 1.61 2.86 1.51", "S -1.68 -2.83 1.51", "S -1.68 2.86 1.51", "S -3.32 0.01 1.51"], "next_states_found": [{"higher_by_eV": {"HSE06": 0.33}, "net_spin_μB": 1, "structure": "One Cl lies 1.85 Å beyond the sheet's outer plane of atoms, in line with a site of S along the normal, with 1 S at 2.01 Å."}]}, {"charge": -1, "method": "HSE06", "net_spin_μB": 0, "structure": "One Cl lies 2.36 Å beyond the sheet's outer plane of atoms, in a hollow, with 3 S at 3.01 Å. No covalent bond's length joins the Cl to the sheet.", "Bader_charges_e": ["Cl -0.68"], "one_electron_levels_in_the_gap_eV": {"HSE06": ["0.32 (×2): filled, 84% on Cl, 10% on S, 6% on Mo", "0.44: filled, 61% on Cl, 21% on S, 19% on Mo"], "r²SCAN+rVV10 with spin–orbit coupling": ["0.28 (×2): filled", "0.38 (×4): filled"]}, "charge_correction_eV": 0.93, "nearest_atoms": ["Cl 0.00 0.00 3.87", "S 1.62 0.94 1.53", "S -0.01 -1.88 1.53", "S -1.64 0.94 1.53", "Mo 1.62 -0.94 0.01", "Mo -0.01 1.88 0.01", "Mo -1.64 -0.94 0.01"], "next_states_found": [{"higher_by_eV": {"HSE06": 0.16}, "net_spin_μB": 0, "structure": "One Cl lies 2.53 Å beyond the sheet's outer plane of atoms, in line with a site of Mo along the normal, with 3 S at 3.09, 3.12 and 3.21 Å and 1 Mo at 4.04 Å. No covalent bond's length joins the Cl to the sheet."}]}], "run_times": ["r²SCAN+rVV10 single point in our DFT code (48 atoms): 20 s on 4 vCPUs (AMD EPYC).", "r²SCAN+rVV10 rough relaxations of the search, up to eight in turn, in our DFT code, 18 runs (49 atoms): 67 to 5,807 s each on 4 vCPUs (AMD EPYC 9755).", "relaxations with a learned potential, and not DFT (49 atoms): 3 s on one shared H100.", "relaxations with the learned potential PET-MAD, and not DFT (49 atoms): 69 s on 16 vCPUs (Intel Xeon).", "r²SCAN+rVV10 single point in our DFT code, 5 runs (108 to 109 atoms): 23 to 100 s each on 16 vCPUs (AMD EPYC, AMD EPYC 9755, Intel Xeon 6975P-C).", "r²SCAN+rVV10 relaxation in our DFT code, 8 runs (109 atoms): 63 to 2,177 s each on 16 vCPUs (AMD EPYC 9755, Intel Xeon 6975P-C).", "HSE06 single point in our DFT code (108 atoms): 11 s on one H200.", "HSE06 relaxation in our DFT code, 8 runs (109 atoms): 12 to 32 s each on one H100.", "HSE06 search for a lower electronic state in our DFT code, 3 runs (109 atoms): 32 to 47 s each on one H100.", "r²SCAN+rVV10 search for a lower electronic state in our DFT code, 3 runs (109 atoms): 229 to 471 s each on 16 vCPUs (AMD EPYC 9755, Intel Xeon 6975P-C).", "screened hybrid single point in our DFT code (108 atoms): 22 s on one H200.", "screened hybrid single point with a search for a lower electronic state in our DFT code, 3 runs (109 atoms): 30 to 71 s each on one H100.", "rev-vdW-DF2 single point in our DFT code (108 atoms): 31 s on 16 vCPUs (AMD EPYC).", "rev-vdW-DF2 relaxation with a search for a lower electronic state in our DFT code, 3 runs (109 atoms): 78 to 280 s each on 16 vCPUs (AMD EPYC 9755, Intel Xeon 6975P-C).", "r²SCAN+rVV10 spin–orbit single point in our DFT code (108 atoms): 16 s on one H200.", "r²SCAN+rVV10 spin–orbit single point with a search for a lower electronic state in our DFT code, 3 runs (109 atoms): 16 to 24 s each on one H100."]}